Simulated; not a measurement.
{"material": "amorphous SiO₂/largely crystalline HfO₂ with an oxide layer of 50% B and 50% Mo", "family": "dipole layers between amorphous silica and largely crystalline hafnia", "design": {"dopant": "Mo", "codopant": "B", "share": 50}, "added_cations_1e14_per_cm2": {"B": 3.63, "Mo": 3.63}, "method": "Learned potentials made this structure. NEP89 quenched the two films, and PET-MAD relaxed them, and then, with every mass set to 25 u, melted the middle of the stack at 5000 K, held it at 3200 K for 4.5 ps, cooled it to 1400 K in 9 ps and then to 100 K, and relaxed it. r²SCAN at 500 eV (PAW, Γ point, dipole correction) then relaxed it for up to 12 steps, towards 0.12 eV/Å. Atoms tagged 0 stayed where the potentials put them, and those tagged 2 moved as one body. The undoped stacks' and crystalline oxides' values were calculated beforehand in the DFT code, with the same PAW files. A threshold shift is the vacuum step of a blank, which is the same stack with a layer of HfO₂, less this stack's.", "check_against_measurements": "This method missed its check: for six elements, differences between mean shifts were 0.32 V off, where 0.25 was allowed and predicting no change gives 0.44. That supports a large change's direction, and not its size. The other quantities are unchecked. No measured shift was compared for B. No measured shift was compared for Mo.", "limits": "There is no silicon channel, gate metal or fixed charge, and the layer was put at the interface by hand. The potentials have no explicit long-range electrostatics. PET-MAD's energies favour large dipoles more than r²SCAN's do, so it probably exaggerates differences between layers. The slab's free faces can set its gap. The melt's height is fixed by an assumed volume for each oxide, which the added thickness mostly repeats.", "note": "This is one small glass. Its step scatters from glass to glass by 0.6 to 1.2 V, depending on the layer, so only the mean of many is a prediction. A state's shares are as the DFT code divides it among the atoms, and another division would give other shares.", "zero_of_the_shifts": "The blank only adds HfO₂ to HfO₂, which should shift nothing, yet its vacuum step lies 0.26 ± 0.05 V from that of the stack with no layer, for an unknown cause. So the zero of these shifts is unsure by about that much, and those from the blank were mostly more negative than the measured ones. This layer's mean shift is negative from the blank and positive from the stack with no layer, so the calculation doesn't show which way it moves a threshold.", "threshold_shift_of_all_cells_V": {"mean": -0.224, "standard_error": 0.072, "cells": 122, "mean_from_the_stack_with_no_layer": 0.048}, "r2SCAN": {"vacuum_step_hafnia_less_silica_eV": -2.473, "slab_gap_eV": 2.642, "highest_filled_state_shares": {"Si": 0.03, "O": 0.96, "Hf": 0.0, "Mo": 0.0, "B": 0.01}, "lowest_empty_state_shares": {"Si": 0.0, "O": 0.38, "Hf": 0.02, "Mo": 0.59, "B": 0.01}, "threshold_shift_V": 1.069, "largest_force_left_eV_per_angstrom": 0.076, "dopants": {"B": {"effective_coordination_number": 2.96, "oxygen_bond_angstrom": 1.375, "share_of_its_oxygens_on_Si": 0.25, "share_of_its_oxygens_on_Hf": 0.67}, "Mo": {"effective_coordination_number": 4.13, "oxygen_bond_angstrom": 1.809, "share_of_its_oxygens_on_Si": 0.12, "share_of_its_oxygens_on_Hf": 0.59}}, "Si_O_Si_bridges": 44, "oxygens_on_one_Si": 8, "O_O_bonds": 0}, "structure_from_the_learned_potentials": {"cell_angstrom": [10.5, 10.5, 30.0], "elements": "Si O Si O O Si Si O Si O O O O Si O Si O O O O Si O Si O O Si Si Si O O O O Si O O Si O O O Si O O O Si O Si O O O O O O O Si Si O O O O O O O Si Si Si O Si O O Si O O O Hf O O O Hf Hf O Hf O O O O O O O O O O Hf O O O Hf O O O Hf O O O O O Hf O O O Hf O Hf O Hf Hf O Hf O O O O O Hf Hf O Hf Hf O O O Hf O Hf Hf O O Hf O O O Hf O Hf Hf O O O O Mo O B Mo O O O O B Mo Mo O B O B O O O O O O O", "tags": "00001100011011111111101000011110101011010100110101001100111000000000110012211121221212212221111111212211222122122122121112221111221221122122211111111111111111111111111111", "positions_angstrom": [[4.75, 7.036, 8.774], [2.42, 5.132, 6.028], [0.911, 1.338, 6.293], [9.968, 1.146, 5.524], [8.114, 2.703, 11.763], [7.262, 5.564, 9.435], [4.015, 5.354, 6.406], [6.361, 6.863, 8.984], [9.177, 10.267, 5.957], [10.308, 8.18, 10.03], [3.703, 3.068, 14.454], [8.077, 5.046, 8.127], [6.672, 0.321, 16.372], [6.684, 2.888, 11.003], [6.586, 4.22, 10.068], [10.472, 8.226, 11.654], [2.77, 5.385, 10.495], [8.978, 7.923, 12.276], [4.306, 0.567, 9.085], [2.292, 8.816, 9.367], [1.61, 4.812, 9.481], [4.184, 5.686, 8.015], [3.254, 10.11, 9.925], [8.884, 2.545, 8.239], [4.571, 6.675, 5.618], [6.017, 2.934, 6.381], [1.333, 4.062, 6.622], [8.659, 3.134, 13.224], [1.208, 7.145, 12.005], [7.464, 3.654, 14.149], [2.124, 0.603, 10.515], [9.097, 10.41, 7.597], [0.671, 3.665, 12.047], [2.568, 8.235, 5.637], [1.844, 4.6, 12.696], [8.727, 3.839, 7.266], [0.375, 9.784, 12.013], [6.65, 1.502, 10.1], [7.56, 3.459, 6.176], [7.522, 7.326, 11.778], [10.188, 4.301, 6.629], [5.54, 2.98, 12.129], [1.618, 2.688, 5.787], [0.97, 7.788, 8.99], [1.029, 6.195, 8.91], [0.644, 0.667, 11.16], [4.386, 8.223, 7.714], [0.698, 2.029, 12.065], [6.209, 0.022, 7.633], [9.944, 0.794, 10.039], [0.701, 8.116, 7.455], [10.209, 9.089, 5.437], [0.561, 4.04, 10.456], [2.418, 5.973, 12.008], [6.171, 10.5, 6.003], [0.667, 1.459, 7.893], [8.054, 6.243, 10.678], [3.77, 6.486, 12.747], [4.423, 7.446, 10.292], [5.818, 1.536, 5.542], [7.659, 10.104, 5.427], [1.819, 3.884, 8.143], [4.148, 8.184, 6.091], [5.887, 1.155, 8.743], [1.2, 8.951, 6.151], [4.926, 4.071, 5.989], [9.696, 1.158, 8.483], [5.078, 9.391, 5.502], [9.08, 6.352, 18.917], [5.115, 6.873, 13.606], [1.77, 10.483, 6.163], [5.759, 2.565, 7.952], [1.905, 5.98, 19.008], [4.108, 2.452, 24.148], [0.108, 9.456, 22.56], [3.794, 4.286, 20.383], [5.066, 6.06, 15.007], [3.837, 9.719, 20.846], [6.774, 7.702, 23.046], [1.99, 0.17, 20.835], [4.111, 5.951, 24.147], [2.965, 0.703, 24.57], [8.732, 3.111, 18.805], [5.407, 7.7, 24.518], [3.027, 3.906, 17.117], [0.11, 5.954, 22.56], [5.359, 9.455, 22.562], [6.621, 6.613, 20.141], [0.155, 4.202, 24.515], [7.884, 2.452, 22.757], [7.887, 5.952, 22.755], [2.112, 3.758, 19.137], [8.805, 8.817, 17.449], [6.525, 9.324, 18.919], [3.65, 9.852, 18.84], [4.764, 6.081, 20.52], [9.573, 2.881, 16.628], [9.285, 0.777, 20.811], [8.215, 4.202, 24.568], [7.651, 4.97, 19.419], [5.356, 2.453, 22.561], [2.966, 7.703, 24.569], [5.879, 2.104, 18.431], [8.699, 8.444, 20.243], [0.105, 2.451, 22.557], [9.36, 2.451, 24.145], [2.964, 4.203, 24.573], [5.276, 0.65, 20.665], [5.406, 4.201, 24.517], [9.363, 9.451, 24.148], [1.528, 2.188, 14.742], [9.359, 5.951, 24.145], [0.158, 0.703, 24.517], [5.689, 2.777, 14.107], [1.523, 4.202, 23.044], [2.636, 9.453, 22.758], [1.983, 0.597, 18.629], [5.359, 5.952, 22.56], [6.406, 4.338, 17.956], [4.222, 6.275, 18.542], [3.355, 2.123, 19.245], [8.217, 0.704, 24.572], [4.11, 9.452, 24.147], [6.773, 0.702, 23.047], [3.902, 7.771, 20.936], [10.298, 9.562, 20.464], [4.877, 7.045, 16.708], [6.765, 7.003, 17.51], [2.634, 2.453, 22.759], [2.637, 5.951, 22.758], [5.024, 2.608, 20.321], [5.406, 0.704, 24.519], [1.523, 0.702, 23.043], [0.13, 5.992, 20.263], [1.146, 4.256, 20.902], [7.885, 9.453, 22.764], [1.525, 7.702, 23.044], [10.35, 0.054, 15.867], [8.216, 7.7, 24.572], [0.157, 7.704, 24.516], [6.772, 4.202, 23.044], [6.434, 4.045, 20.854], [5.386, 0.096, 17.928], [9.826, 2.649, 20.582], [6.438, 8.47, 11.247], [1.448, 1.836, 17.048], [7.656, 9.167, 14.505], [0.865, 2.108, 19.522], [10.447, 1.681, 15.517], [3.782, 1.005, 16.668], [2.853, 6.508, 18.167], [3.048, 2.511, 16.027], [0.888, 7.737, 20.935], [9.104, 4.589, 20.831], [2.817, 7.116, 16.98], [5.811, 0.792, 13.911], [5.969, 3.162, 17.472], [7.853, 8.057, 18.588], [6.171, 9.809, 14.915], [0.561, 9.802, 18.694], [9.724, 3.426, 17.895], [9.889, 4.133, 12.936], [5.098, 8.504, 10.914], [5.502, 2.966, 16.21], [6.556, 6.562, 12.872], [5.082, 9.015, 16.489], [4.303, 9.592, 11.102], [0.244, 4.243, 18.246], [5.09, 8.47, 13.991], [9.305, 1.852, 14.073]]}, "structure_after_r2SCAN": {"cell_angstrom": [10.5, 10.5, 30.0], "elements": "Si O Si O O Si Si O Si O O O O Si O Si O O O O Si O Si O O Si Si Si O O O O Si O O Si O O O Si O O O Si O Si O O O O O O O Si Si O O O O O O O Si Si Si O Si O O Si O O O Hf O O O Hf Hf O Hf O O O O O O O O O O Hf O O O Hf O O O Hf O O O O O Hf O O O Hf O Hf O Hf Hf O Hf O O O O O Hf Hf O Hf Hf O O O Hf O Hf Hf O O Hf O O O Hf O Hf Hf O O O O Mo O B Mo O O O O B Mo Mo O B O B O O O O O O O", "tags": "00001100011011111111101000011110101011010100110101001100111000000000110012211121221212212221111111212211222122122122121112221111221221122122211111111111111111111111111111", "positions_angstrom": [[4.75, 7.036, 8.774], [2.42, 5.132, 6.028], [0.911, 1.338, 6.293], [9.968, 1.146, 5.524], [8.056, 2.698, 11.765], [7.242, 5.544, 9.431], [4.015, 5.354, 6.406], [6.361, 6.863, 8.984], [9.177, 10.267, 5.957], [10.294, 8.165, 10.025], [3.521, 2.706, 14.423], [8.077, 5.046, 8.127], [6.409, -0.148, 16.522], [6.632, 2.869, 11.002], [6.533, 4.218, 10.088], [10.438, 8.188, 11.649], [2.712, 5.288, 10.508], [8.946, 7.879, 12.279], [4.309, 0.556, 9.107], [2.285, 8.808, 9.374], [1.542, 4.782, 9.486], [4.184, 5.686, 8.015], [3.249, 10.099, 9.936], [8.884, 2.545, 8.239], [4.571, 6.675, 5.618], [6.017, 2.934, 6.381], [1.333, 4.062, 6.622], [8.564, 2.991, 13.266], [1.164, 7.093, 11.996], [7.338, 3.384, 14.221], [2.113, 0.578, 10.541], [9.097, 10.41, 7.597], [0.549, 3.623, 12.051], [2.568, 8.235, 5.637], [1.726, 4.542, 12.709], [8.727, 3.839, 7.266], [0.345, 9.745, 12.017], [6.652, 1.493, 10.095], [7.56, 3.459, 6.176], [7.493, 7.262, 11.79], [10.188, 4.301, 6.629], [5.479, 2.85, 12.133], [1.618, 2.688, 5.787], [0.97, 7.788, 8.99], [1.024, 6.192, 8.92], [0.62, 0.627, 11.158], [4.386, 8.223, 7.714], [0.639, 1.996, 12.049], [6.209, 0.022, 7.633], [9.933, 0.764, 10.032], [0.701, 8.116, 7.455], [10.209, 9.089, 5.437], [0.446, 4.051, 10.463], [2.331, 5.886, 11.998], [6.171, 10.5, 6.003], [0.667, 1.459, 7.893], [8.042, 6.204, 10.679], [3.713, 6.336, 12.702], [4.401, 7.412, 10.294], [5.818, 1.536, 5.542], [7.659, 10.104, 5.427], [1.819, 3.884, 8.143], [4.148, 8.184, 6.091], [5.887, 1.155, 8.743], [1.2, 8.951, 6.151], [4.926, 4.071, 5.989], [9.696, 1.158, 8.483], [5.078, 9.391, 5.502], [8.656, 5.816, 18.936], [5.054, 6.672, 13.557], [1.77, 10.483, 6.163], [5.759, 2.565, 7.952], [1.561, 5.396, 18.927], [3.628, 1.851, 24.116], [-0.372, 8.855, 22.528], [3.381, 3.708, 20.321], [4.966, 5.788, 14.918], [3.376, 9.126, 20.801], [6.294, 7.101, 23.013], [1.515, -0.44, 20.782], [3.63, 5.35, 24.115], [2.485, 0.102, 24.538], [8.301, 2.574, 18.741], [4.927, 7.1, 24.485], [2.77, 3.359, 17.117], [-0.37, 5.353, 22.527], [4.878, 8.854, 22.529], [6.194, 6.064, 20.231], [-0.325, 3.601, 24.482], [7.404, 1.851, 22.724], [7.406, 5.352, 22.722], [1.733, 3.166, 19.048], [8.325, 8.344, 17.495], [6.04, 8.716, 18.995], [3.221, 9.292, 18.789], [4.313, 5.519, 20.48], [9.29, 2.341, 16.617], [8.89, 0.199, 20.751], [7.734, 3.602, 24.535], [7.228, 4.442, 19.455], [4.875, 1.852, 22.529], [2.486, 7.102, 24.537], [5.472, 1.552, 18.437], [8.283, 7.912, 20.252], [-0.375, 1.85, 22.525], [8.88, 1.85, 24.112], [2.484, 3.602, 24.54], [4.826, 0.066, 20.644], [4.926, 3.6, 24.485], [8.882, 8.85, 24.116], [1.407, 1.597, 14.701], [8.879, 5.35, 24.113], [-0.322, 0.102, 24.484], [5.544, 2.529, 14.096], [1.043, 3.602, 23.012], [2.156, 8.852, 22.725], [1.554, 0.028, 18.556], [4.878, 5.351, 22.528], [5.934, 3.806, 18.053], [3.873, 5.798, 18.517], [2.941, 1.511, 19.241], [7.736, 0.103, 24.54], [3.63, 8.852, 24.114], [6.293, 0.102, 23.014], [3.43, 7.189, 20.921], [9.919, 8.99, 20.41], [4.564, 6.587, 16.676], [6.395, 6.4, 17.574], [2.153, 1.852, 22.727], [2.157, 5.35, 22.725], [4.604, 2.034, 20.305], [4.926, 0.103, 24.487], [1.042, 0.101, 23.01], [-0.254, 5.374, 20.191], [0.746, 3.645, 20.862], [7.405, 8.852, 22.732], [1.045, 7.101, 23.011], [10.027, -0.386, 15.715], [7.736, 7.099, 24.539], [-0.323, 7.103, 24.484], [6.292, 3.601, 23.011], [6.016, 3.454, 20.858], [5.011, -0.459, 17.954], [9.423, 2.069, 20.512], [6.402, 8.41, 11.293], [1.183, 1.376, 17.025], [7.502, 8.892, 14.556], [0.448, 1.529, 19.444], [10.264, 1.244, 15.47], [3.544, 0.477, 16.538], [2.513, 5.947, 18.093], [2.867, 2.018, 15.947], [0.453, 7.133, 20.886], [8.7, 4.002, 20.803], [2.493, 6.534, 16.887], [5.759, 0.558, 13.99], [5.605, 2.622, 17.509], [7.423, 7.524, 18.633], [6.005, 9.511, 14.945], [0.147, 9.227, 18.616], [9.327, 2.899, 17.876], [9.797, 4.008, 13.029], [5.068, 8.463, 10.934], [5.264, 2.463, 16.208], [6.523, 6.442, 12.853], [4.825, 8.53, 16.462], [4.282, 9.557, 11.116], [-0.178, 3.727, 18.304], [4.95, 8.261, 13.945], [9.21, 1.641, 14.005]]}, "run_times": ["melt and quench of 2 cells with the learned potential PET-MAD, 64 runs (170 atoms): 2,168 to 5,358 s each on 4 vCPUs (AMD EPYC, Intel Xeon).", "r²SCAN relaxation, 128 runs (170 atoms): 112 to 1,341 s each on 16 vCPUs (AMD EPYC, Intel Xeon).", "HSE06 single point, 4 runs (170 atoms): 652 to 922 s each on 16 vCPUs (AMD EPYC, Intel Xeon)."]}